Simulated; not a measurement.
{"formula": "HoYAc2O6", "space_group": "P2_1/c", "property": "effective masses", "method": {"name": "r²SCAN without spin–orbit coupling or phonons, as the bare bands' conductivity masses, averaged over each edge's carriers at 300 K", "program": "Our DFT code and BoltzTraP2 26.3.1"}, "notes": ["A carrier's mass is the harmonic mean over directions.", "The distance to the next band is the least at one k-point, among the states within 0.1 eV of the edge.", "Spin–orbit coupling on its heavy atoms can change the masses markedly.", "Real 4f levels, which are left out, can lie within the gap, and then take the place of a band edge.", "Coordinates of k are in the reciprocal axes of the conventional cell.", "The remaining notes are on the crystal's structure and ground state.", "Ho is calculated as trivalent, with its 4f electrons held in the core, so their moment and levels are left out. Its PAW file is pslibrary's, regenerated with an added f projector that was set by agreement with VASP.", "The gap in r²SCAN is usually too narrow, but the 4f levels that are left out, above all Pr's and Tb's, can really lie inside a wide gap, and make the real one narrower still.", "The ground state's values with spin–orbit coupling are our DFT code's without it, plus the changes that VASP finds in r²SCAN, since our DFT code can't add it with our PAW files that hold 4f electrons in the core."], "caution": "Some of these results are doubtful; see the notes after them.", "structure": {"cell": {"a": 6.003, "b": 6.164, "c": 10.48, "beta": 124.92}, "sites": [["Ho", "2a", 0, 0, 0], ["Y", "2d", 0.5, 0, 0.5], ["Ac", "4e", 0.2367, 0.0468, 0.75], ["O", "4e", 0.1379, 0.2009, 0.4395], ["O", "4e", 0.2399, 0.6994, 0.4398], ["O", "4e", 0.3614, 0.0461, 0.2491]], "relaxed_in": "r²SCAN", "starting_structure": "a calculated one from the Alexandria database"}, "values": {"electron_mass_mₑ": 0.37, "electron_masses_by_direction_mₑ": {"normal to the ab plane": 0.35, "along b": 0.38, "along a": 0.39}, "electron_density_of_states_mass_mₑ": 0.36, "effective_density_of_conduction_states_at_300_K_per_cm3": 5.5e+18, "conduction_bottom_at": "Γ", "distance_to_the_next_conduction_band_eV": 0.23, "hole_mass_mₑ": 3.5, "hole_masses_by_direction_mₑ": {"at 2° from a": 2.4, "along b": 4.3, "at 2° from the normal to the ab plane": 4.8}, "hole_density_of_states_mass_mₑ": 6.9, "effective_density_of_valence_states_at_300_K_per_cm3": 4.6e+20, "valence_top_at": "near k = (0.33, 0.08, −0.33)", "distance_to_the_next_valence_band_eV": 0.0}, "ground_state": {"method": "r²SCAN", "program": "our DFT code", "energy_above_hull_meV_per_atom": 0, "magnetic_order_without_4f_moments": "none"}, "notes_on_the_results": {"on_the_method": {"known_error": "We have no test on bands as narrow as its holes', whose masses depend strongly on the functional, and whose real carriers often hop as small polarons."}}, "run_times": {"this_property": ["Our DFT code, r²SCAN single point with band energies, 6 runs (20 atoms, 36 k-points): from 12 s (bands at 57 k-points) to 87 s (bands at 297 k-points) on 16 vCPUs, summing to 5.4 min.", "Our DFT code, r²SCAN single point with band energies (20 atoms, 36 k-points, bands at 1 k-point): 27 s on 4 vCPUs (Intel Xeon).", "BoltzTraP2, band interpolation and Boltzmann transport (20 atoms, 12 bands, 654 irreducible k-points): 36 s on 4 vCPUs (AMD EPYC).", "Together these used 91 vCPU-minutes."]}}